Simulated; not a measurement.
{"formula": "CePuO5", "space_group": "C2/c", "property": "electric field gradients and quadrupole couplings", "method": {"name": "r²SCAN+U (U = 1 eV on Ce and 1 eV on Pu)", "program": "dft", "known_error": "In our tests on 74 crystals, none a known magnet or with a U, 83 quadrupole couplings lay typically 10% from the measured ones, but small ones can be far off, and in four salts with nearly degenerate d orbitals Fe's Mössbauer splittings were mostly 1.6 to 3 times too large."}, "notes": ["The gradients are for atoms at rest. Vzz is the tensor's principal value of largest size. A coupling is the size of eQVzz/h, for the isotope's tabulated quadrupole moment Q (Stone, IAEA, INDC(NDS)-0833, 2021). A site's number counts its element's sites in the structure's order.", "Spin–orbit coupling is left out, which can move the gradients at and beside Ce and Pu. In our tests it moved some heavy elements' by next to nothing, and Bi's in Bi₂Se₃ by over half.", "The gradients are those of the magnetic state, whose order, uneven filling of the orbitals or slight distortion can give a site a gradient or an asymmetry that the structure's symmetry forbids. Where it makes a site's atoms differ, the largest is given. An NQR line leaves out the hyperfine field of that order, which would split it.", "The remaining notes are on the crystal's structure and ground state.", "In our tests on UO₂, CeO₂ and CeF₃, the gap in r²SCAN+U was about 1 to 3 eV too narrow (against the measured gaps in Chen and Kaltsoyannis, J. Phys. Chem. C 126, 11426, 2022; Lukens et al., Chemical Science, 2023; and Itoh et al., Journal of Luminescence, 2009).", "With spin–orbit coupling a gap in r²SCAN+U is usually too narrow, so it needn't be nearer the real one than the gap without.", "r²SCAN+U can choose the wrong magnetic order, or give one to a crystal that really has none."], "caution": "Some of these results are doubtful; see the notes after them.", "values": {"sites": {"Ce": {"Vzz_1e21_V_per_m2": null}, "Pu": {"Vzz_1e21_V_per_m2": null}, "O1": {"Vzz_1e21_V_per_m2": -4.14, "asymmetry": 0.08, "Vzz_axis": "at 88° to its shortest bond (to Pu)", "isotope": "17O", "quadrupole_coupling_size_MHz": 2.56, "highest_NQR_line_MHz": 0.768}, "O2": {"Vzz_1e21_V_per_m2": -2.99, "asymmetry": 0.15, "Vzz_axis": "at 80° to its shortest bond (to Ce)", "isotope": "17O", "quadrupole_coupling_size_MHz": 1.85, "highest_NQR_line_MHz": 0.552}, "O3": {"Vzz_1e21_V_per_m2": 5.8, "asymmetry": 0.22, "Vzz_axis": "towards a neighbouring Pu", "isotope": "17O", "quadrupole_coupling_size_MHz": 3.59, "highest_NQR_line_MHz": 1.07}}}, "structure": {"cell": {"a": 9.371, "b": 6.771, "c": 7.868, "beta": 116.13}, "sites": [["Ce", "4e", 0, 0.4685, 0.25], ["Pu", "4a", 0, 0, 0], ["O", "4e", 0, 0.1329, 0.25], ["O", "8f", 0.0155, 0.3142, 0.9551], ["O", "8f", 0.2191, 0.02, 0.6153]], "relaxed_in": "r²SCAN+U (U = 1 eV on Ce and 1 eV on Pu)", "starting_structure": "a calculated one from the Alexandria database"}, "ground_state": {"method": "r²SCAN+U", "program": "dft", "energy_above_hull_meV_per_atom": 183, "magnetic_order": "ferromagnetic", "kind_of_order_is_decided_in_this_method": false}, "notes_on_the_results": {"notes": ["In 10²¹ V/m², Vzz comes out as −15.3 (asymmetry 0.82) at Ce and −95.3 (asymmetry 0.75) at Pu. That isn't given as a value, since the f shell may be partly filled, and this calculation can't be relied on for which of its orbitals are filled.", "By Löwdin's projections, O1's p orbital along the axis of Vzz holds 1.67 electrons, and the two across it 1.54 each on average; O2's p orbital along the axis of Vzz holds 1.66 electrons, and the two across it 1.55 each on average; O3's p orbital along the axis of Vzz holds 1.42 electrons, and the two across it 1.58 each on average. These counts move charge from anions to cations, so they compare only between sites with like neighbours, and to about 0.03 electron. In our tests an imbalance of under 0.2 electron followed the gradient poorly.", "Where the asymmetry is near 1, Vzz's sign and axis say little.", "The remaining notes are on the crystal's structure and ground state.", "The ground state's moments on plutonium are the spins alone, without the orbital moments that spin–orbit coupling brings. The real moments on plutonium, and their order, may be quite different, or they may vanish.", "The magnetic order is undecided, since the lowest states are too close to rank with confidence.", "The gap depends on the order: in r²SCAN+U and on the same k-points, another state, with opposed spins and no net moment, has a gap that is 0.17 eV wider.", "The electrons with a U may settle in several states, and this is the lowest that a search found in this cell."]}, "run_times": {"this_property": ["r²SCAN+U single point with electric field gradients (14 atoms, 240 k-points, spin-polarised): 63 s on 16 vCPUs (Intel Xeon).", "r²SCAN+U single point (14 atoms, 240 k-points, spin-polarised): 65 s on 16 vCPUs (Intel Xeon).", "Together these used 34 vCPU-minutes."]}}